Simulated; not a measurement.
{"formula": "La6RuPd2", "space_group": "P2_1/c", "property": "plasma frequency and Fermi velocity", "method": {"name": "r²SCAN", "program": "The DFT code and BoltzTraP2 26.3.1", "known_error": "In our tests on 28 metals, its plasma frequencies missed the measured ones by 13% in the median and were mostly too high, most of all in the magnets Fe and FeSn, at 1.7 and 2.6 times the measured."}, "notes": ["BoltzTraP2 interpolated the bands from 5670 irreducible k-points. The sums over the Fermi surface are at 300 K, without spin–orbit coupling. The plasma frequency is Drude's, unscreened. All electrons are taken to have one mean free path λ, which isn't calculated. Correlations that make electrons heavier are left out."], "values": {"plasma_frequency_eV": 1.77, "rms_fermi_velocity_1e5_m_per_s": 1.96, "resistivity_times_mean_free_path_1e-16_ohm_m2": 33.4, "lowest_plasma_frequency_eV": 1.61, "highest_plasma_frequency_eV": 1.93, "resistivity_times_mean_free_path_along_best_axis_1e-16_ohm_m2": 28.1, "resistivity_times_mean_free_path_along_worst_axis_1e-16_ohm_m2": 40.1}, "structure": {"cell": {"a": 6.944, "b": 7.6, "c": 12.341, "beta": 120.21}, "sites": [["La", "4e", 0.0918, 0.0485, 0.2472], ["La", "4e", 0.2462, 0.6836, 0.0747], ["La", "4e", 0.3886, 0.1826, 0.0667], ["Ru", "2a", 0, 0, 0], ["Pd", "4e", 0.3278, 0.1108, 0.7737]], "relaxed_in": "r²SCAN", "starting_structure": "a calculated one from the Alexandria database"}, "ground_state": {"method": "r²SCAN", "program": "dft", "energy_above_hull_meV_per_atom": 36, "magnetic_order": "none", "kind_of_order_is_decided_in_this_method": false}, "notes_on_the_results": {"notes": ["The plasma frequency is 1.93 eV at 12° from c, 1.75 at 12° from the normal to the bc plane and 1.61 along b, with a root mean square of 1.77. On their own k-mesh, these sums have 0.97 states per eV and atom at the Fermi level.", "The resistivity times λ is 28.1 × 10⁻¹⁶ Ω m² at 4° from c, 34.0 at 4° from the normal to the bc plane and 40.1 along b, with a harmonic mean of 33.4."]}, "run_times": {"this_property": ["r²SCAN single point with band energies, 21 runs (18 atoms, 90 k-points): from 33 s (bands at 44 k-points) to 2.5 min (bands at 320 k-points) on 16 vCPUs, summing to 35 min.", "BoltzTraP2, band interpolation and Boltzmann transport, 5 runs (18 atoms, 13 bands): from 2 s (44 irreducible k-points) to 16 s (2,042 irreducible k-points) on 4 vCPUs (Intel Xeon), summing to 27 s.", "BoltzTraP2, band interpolation and Boltzmann transport (18 atoms, 13 bands, 5,670 irreducible k-points): 67 s on 32 vCPUs (AMD EPYC).", "Together these used 9.9 vCPU-hours."]}}